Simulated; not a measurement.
{"series": "Wet etching by H₃PO₄, with 2 further water molecules: Si–OSiH₃, with OH or F on the centre", "what_changes": "the number of F groups on the centre", "about": "These values are gathered from the members' own records, and the series may have further members that aren't given here. A pair of members is compared in the methods that have both. The methods disagree on it if two put it in opposite orders, each by more than any stated margin, and it's otherwise too close to tell if one is within that margin. Signs are counted likewise. A percentage is null where the mean size is within the margin. Agreement between methods doesn't show that they're right.", "quantities": [{"quantity": "the free-energy barrier at 25 °C, in kJ/mol, as the largest rise from the separate reactants, their complex or an intermediate", "methods_and_checks": ["Each cluster is a free molecule, whose name gives the bond that breaks after a dash, or as atoms 1 and 2 of its SMILES, and one step's rate isn't a film's etch rate. The functionals' values are def2-TZVPD single points by PySCF 2.15.1, in SMD water unless another continuum is named, on B3LYP-D4's structures, which a learned potential proposed, and with B3LYP-D4's vibrations. Any CCSD(T) is Psi4 1.11's DLPNO, with MP2's correction to the basis limit and ωB97M-V's solvation. The separate reactants are the cluster alone, and the etchant with its waters, each at 1 mol/L but for water, which is pure. Every method's barrier is along the path whose top is the lowest found by ωB97M-V, though it may start from a minimum beside that path, and every method's highest free energy is on that same path, which needn't be the lowest by the other methods. These calculations missed their check against measurements. ωB97M-V's barriers are 13 kJ/mol (17%) off on average for molecules in water, and order 49 of 53 clearly different pairs rightly, but its differences are about as far off as the measured ones are large. Against films' etch rates it's 27 kJ/mol (30%) off for Si, Ge and their compounds, and 44 (54%) too low for metals' oxides. It orders only 24 of 35 clear pairs of films rightly, and wrongly makes nitride faster than silica in dilute HF, and Ge slower than Si in H₂O₂."], "members": [{"member": "Si(OH)₃–OSiH₃", "note": "Associative. Its record lists a doubt.", "ωB97M-V": 68.8, "PBE0-D3(BJ)": 65.8, "r²SCAN-D4": 64.0, "LC-ωPBE-D3(BJ)": 66.3, "ωB97M-V in C-PCM": 76.0}, {"member": "Si(OH)₂F–OSiH₃", "note": "Associative.", "ωB97M-V": 59.8, "PBE0-D3(BJ)": 55.3, "r²SCAN-D4": 51.4, "LC-ωPBE-D3(BJ)": 56.4, "ωB97M-V in C-PCM": 59.6}, {"member": "Si(OH)F₂–OSiH₃", "note": "Associative.", "ωB97M-V": 51.1, "PBE0-D3(BJ)": 49.3, "r²SCAN-D4": 45.4, "LC-ωPBE-D3(BJ)": 49.8, "ωB97M-V in C-PCM": 53.8}, {"member": "SiF₃–OSiH₃", "note": "Associative.", "ωB97M-V": 53.4, "PBE0-D3(BJ)": 57.2, "r²SCAN-D4": 49.2, "LC-ωPBE-D3(BJ)": 54.1, "ωB97M-V in C-PCM": 66.9}], "agreement": {"margin": 4.0, "all methods": {"on_each_member's_sign": {"agree": 4, "disagree": 0}, "on_each_pair's_order": {"agree": 4, "disagree": 1, "too_close_to_tell": 1}}, "PBE0-D3(BJ) against ωB97M-V": {"on_each_member's_sign": {"agree": 4, "disagree": 0}, "on_each_pair's_order": {"agree": 4, "disagree": 0, "too_close_to_tell": 2}, "mean_difference": -1.38, "mean_absolute_difference_as_percent_of_the_mean_size": 5.6, "mean_absolute_difference_in_changes_between_members_as_percent_of_their_mean_size": 43.9}, "r²SCAN-D4 against ωB97M-V": {"on_each_member's_sign": {"agree": 4, "disagree": 0}, "on_each_pair's_order": {"agree": 4, "disagree": 0, "too_close_to_tell": 2}, "mean_difference": -5.77, "mean_absolute_difference_as_percent_of_the_mean_size": 9.9, "mean_absolute_difference_in_changes_between_members_as_percent_of_their_mean_size": 22.7}, "LC-ωPBE-D3(BJ) against ωB97M-V": {"on_each_member's_sign": {"agree": 4, "disagree": 0}, "on_each_pair's_order": {"agree": 4, "disagree": 0, "too_close_to_tell": 2}, "mean_difference": -1.62, "mean_absolute_difference_as_percent_of_the_mean_size": 3.4, "mean_absolute_difference_in_changes_between_members_as_percent_of_their_mean_size": 22.7}, "ωB97M-V in C-PCM against ωB97M-V": {"on_each_member's_sign": {"agree": 4, "disagree": 0}, "on_each_pair's_order": {"agree": 4, "disagree": 1, "too_close_to_tell": 1}, "mean_difference": 5.8, "mean_absolute_difference_as_percent_of_the_mean_size": 10.1, "mean_absolute_difference_in_changes_between_members_as_percent_of_their_mean_size": 76.6}}}, {"quantity": "the path's highest free energy above the separate reactants at 25 °C, in kJ/mol", "methods_and_checks": ["Each cluster is a free molecule, whose name gives the bond that breaks after a dash, or as atoms 1 and 2 of its SMILES, and one step's rate isn't a film's etch rate. The functionals' values are def2-TZVPD single points by PySCF 2.15.1, in SMD water unless another continuum is named, on B3LYP-D4's structures, which a learned potential proposed, and with B3LYP-D4's vibrations. Any CCSD(T) is Psi4 1.11's DLPNO, with MP2's correction to the basis limit and ωB97M-V's solvation. The separate reactants are the cluster alone, and the etchant with its waters, each at 1 mol/L but for water, which is pure. Every method's barrier is along the path whose top is the lowest found by ωB97M-V, though it may start from a minimum beside that path, and every method's highest free energy is on that same path, which needn't be the lowest by the other methods. These calculations missed their check against measurements. ωB97M-V's barriers are 13 kJ/mol (17%) off on average for molecules in water, and order 49 of 53 clearly different pairs rightly, but its differences are about as far off as the measured ones are large. Against films' etch rates it's 27 kJ/mol (30%) off for Si, Ge and their compounds, and 44 (54%) too low for metals' oxides. It orders only 24 of 35 clear pairs of films rightly, and wrongly makes nitride faster than silica in dilute HF, and Ge slower than Si in H₂O₂."], "members": [{"member": "Si(OH)₃–OSiH₃", "ωB97M-V": 68.8, "PBE0-D3(BJ)": 65.8, "r²SCAN-D4": 64.0, "LC-ωPBE-D3(BJ)": 66.3, "ωB97M-V in C-PCM": 76.0}, {"member": "Si(OH)₂F–OSiH₃", "ωB97M-V": 59.8, "PBE0-D3(BJ)": 55.3, "r²SCAN-D4": 51.4, "LC-ωPBE-D3(BJ)": 56.4, "ωB97M-V in C-PCM": 59.6}, {"member": "Si(OH)F₂–OSiH₃", "ωB97M-V": 51.1, "PBE0-D3(BJ)": 49.3, "r²SCAN-D4": 45.4, "LC-ωPBE-D3(BJ)": 49.8, "ωB97M-V in C-PCM": 53.8}, {"member": "SiF₃–OSiH₃", "ωB97M-V": 53.4, "PBE0-D3(BJ)": 57.2, "r²SCAN-D4": 49.2, "LC-ωPBE-D3(BJ)": 54.1, "ωB97M-V in C-PCM": 66.9}], "agreement": {"margin": 4.0, "all methods": {"on_each_member's_sign": {"agree": 4, "disagree": 0}, "on_each_pair's_order": {"agree": 4, "disagree": 1, "too_close_to_tell": 1}}, "PBE0-D3(BJ) against ωB97M-V": {"on_each_member's_sign": {"agree": 4, "disagree": 0}, "on_each_pair's_order": {"agree": 4, "disagree": 0, "too_close_to_tell": 2}, "mean_difference": -1.38, "mean_absolute_difference_as_percent_of_the_mean_size": 5.6, "mean_absolute_difference_in_changes_between_members_as_percent_of_their_mean_size": 43.9}, "r²SCAN-D4 against ωB97M-V": {"on_each_member's_sign": {"agree": 4, "disagree": 0}, "on_each_pair's_order": {"agree": 4, "disagree": 0, "too_close_to_tell": 2}, "mean_difference": -5.77, "mean_absolute_difference_as_percent_of_the_mean_size": 9.9, "mean_absolute_difference_in_changes_between_members_as_percent_of_their_mean_size": 22.7}, "LC-ωPBE-D3(BJ) against ωB97M-V": {"on_each_member's_sign": {"agree": 4, "disagree": 0}, "on_each_pair's_order": {"agree": 4, "disagree": 0, "too_close_to_tell": 2}, "mean_difference": -1.62, "mean_absolute_difference_as_percent_of_the_mean_size": 3.4, "mean_absolute_difference_in_changes_between_members_as_percent_of_their_mean_size": 22.7}, "ωB97M-V in C-PCM against ωB97M-V": {"on_each_member's_sign": {"agree": 4, "disagree": 0}, "on_each_pair's_order": {"agree": 4, "disagree": 1, "too_close_to_tell": 1}, "mean_difference": 5.8, "mean_absolute_difference_as_percent_of_the_mean_size": 10.1, "mean_absolute_difference_in_changes_between_members_as_percent_of_their_mean_size": 76.6}}}, {"quantity": "the free energy of the whole reaction with the neutral reagent, between separate molecules with no explicit water at 25 °C, in kJ/mol", "methods_and_checks": ["Each cluster is a free molecule, whose name gives the bond that breaks after a dash, or as atoms 1 and 2 of its SMILES, and one step's rate isn't a film's etch rate. The functionals' values are def2-TZVPD single points by PySCF 2.15.1, in SMD water unless another continuum is named, on B3LYP-D4's structures, which a learned potential proposed, and with B3LYP-D4's vibrations. Any CCSD(T) is Psi4 1.11's DLPNO, with MP2's correction to the basis limit and ωB97M-V's solvation. The separate reactants are the cluster alone, and the etchant with its waters, each at 1 mol/L but for water, which is pure.", "Against eight measured equilibria, ωB97M-V's net reactions are 28 kJ/mol (109%) too favourable for the four in which HF replaces a borate's OH, and 6 (47%) off on average for the rest."], "members": [{"member": "Si(OH)₃–OSiH₃", "ωB97M-V": 12.1, "PBE0-D3(BJ)": 12.0, "r²SCAN-D4": 12.3, "LC-ωPBE-D3(BJ)": 12.2, "CCSD(T)": 12.9, "ωB97M-V in C-PCM": 11.0}, {"member": "Si(OH)₂F–OSiH₃", "ωB97M-V": 17.0, "PBE0-D3(BJ)": 16.9, "r²SCAN-D4": 16.9, "LC-ωPBE-D3(BJ)": 16.7, "CCSD(T)": 17.7, "ωB97M-V in C-PCM": 18.8}, {"member": "Si(OH)F₂–OSiH₃", "ωB97M-V": 23.0, "PBE0-D3(BJ)": 22.6, "r²SCAN-D4": 22.3, "LC-ωPBE-D3(BJ)": 23.1, "CCSD(T)": 23.3, "ωB97M-V in C-PCM": 24.6}, {"member": "SiF₃–OSiH₃", "ωB97M-V": 25.9, "PBE0-D3(BJ)": 25.7, "r²SCAN-D4": 24.9, "LC-ωPBE-D3(BJ)": 26.6, "CCSD(T)": 26.6, "ωB97M-V in C-PCM": 27.4}], "agreement": {"margin": 4.0, "all methods": {"on_each_member's_sign": {"agree": 4, "disagree": 0}, "on_each_pair's_order": {"agree": 5, "disagree": 0, "too_close_to_tell": 1}}, "PBE0-D3(BJ) against ωB97M-V": {"on_each_member's_sign": {"agree": 4, "disagree": 0}, "on_each_pair's_order": {"agree": 5, "disagree": 0, "too_close_to_tell": 1}, "mean_difference": -0.2, "mean_absolute_difference_as_percent_of_the_mean_size": 1.0, "mean_absolute_difference_in_changes_between_members_as_percent_of_their_mean_size": 2.1}, "r²SCAN-D4 against ωB97M-V": {"on_each_member's_sign": {"agree": 4, "disagree": 0}, "on_each_pair's_order": {"agree": 5, "disagree": 0, "too_close_to_tell": 1}, "mean_difference": -0.4, "mean_absolute_difference_as_percent_of_the_mean_size": 2.6, "mean_absolute_difference_in_changes_between_members_as_percent_of_their_mean_size": 8.9}, "LC-ωPBE-D3(BJ) against ωB97M-V": {"on_each_member's_sign": {"agree": 4, "disagree": 0}, "on_each_pair's_order": {"agree": 5, "disagree": 0, "too_close_to_tell": 1}, "mean_difference": 0.15, "mean_absolute_difference_as_percent_of_the_mean_size": 1.5, "mean_absolute_difference_in_changes_between_members_as_percent_of_their_mean_size": 6.3}, "CCSD(T) against ωB97M-V": {"on_each_member's_sign": {"agree": 4, "disagree": 0}, "on_each_pair's_order": {"agree": 5, "disagree": 0, "too_close_to_tell": 1}, "mean_difference": 0.625, "mean_absolute_difference_as_percent_of_the_mean_size": 3.2, "mean_absolute_difference_in_changes_between_members_as_percent_of_their_mean_size": 3.2}, "ωB97M-V in C-PCM against ωB97M-V": {"on_each_member's_sign": {"agree": 4, "disagree": 0}, "on_each_pair's_order": {"agree": 5, "disagree": 0, "too_close_to_tell": 1}, "mean_difference": 0.95, "mean_absolute_difference_as_percent_of_the_mean_size": 7.7, "mean_absolute_difference_in_changes_between_members_as_percent_of_their_mean_size": 18.6}}}]}